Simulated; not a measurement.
{"formula": "Ba2Rh3Sn5", "space_group": "Ibam", "property": "orbital make-up of the electronic states", "method": {"name": "r²SCAN, with Löwdin's projections of the states", "program": "our DFT code", "known_error": "In our tests on 61 crystals, our DFT code and VASP agreed within 0.05 eV on a centre and 1 point on a share nine times in ten, but another choice of orbitals often changes a share by 10 to 60% of itself, and typically moves a centre by 0.1 eV, or by 0.3 for an early metal's d and 0.7 for a metal's p."}, "notes": ["Our DFT code projects the states on free atoms' orbitals, made orthogonal by Löwdin's method, and our own script averages over energy, so counts and shares are approximate.", "A shell's centre is the mean energy of the middle 80% of its filled states, over all its element's atoms, and its marks are the means around their 10% and 90% points. Its count includes its share of the bonds, so a formally empty shell has one too.", "Energies are from the Fermi level, and states are counted down to −12 eV, or −17 for Ba 5p, Sn 5s and Sn 5p. A shell may have gaps between its marks, so its centre is a mean and needn't be a level. Weight in a distant band can pull a mark far out, and the centre too.", "Densities of states are of both spins, and are converged to about 5%, except beside narrow peaks and in dips. Those at the Fermi level are averaged over about 0.1 eV, so beside a steep edge they take in its tail.", "The rest of the states lies in shells that aren't named, such as most elements' outer s, or in no orbital, as between the atoms. Most metals' empty p shells aren't projected on, so their neighbours' counts and shares take in part of that weight.", "The empty d shell of Ba is projected on for the shares, and not for the counts.", "The d shell of Ba is wide enough to take in part of the neighbours' states, so its weight at the Fermi level can be too high.", "These states are calculated without spin–orbit coupling, which would split Ba 5p and Sn 5p."], "values": {"filled_shells": {"Ba 5p": {"electrons_per_atom": 6.0, "centre_eV": -13.36, "lower_mark_eV": -13.5, "upper_mark_eV": -12.2}, "Rh 4d": {"electrons_per_atom": 8.6, "centre_eV": -2.13, "lower_mark_eV": -3.6, "upper_mark_eV": -0.9}, "Sn 5s": {"electrons_per_atom": 1.5, "centre_eV": -7.36, "lower_mark_eV": -9.4, "upper_mark_eV": -3.4}, "Sn 5p": {"electrons_per_atom": 2.8, "centre_eV": -2.74, "lower_mark_eV": -6.8, "upper_mark_eV": -0.5}}, "states_at_the_fermi_level_per_eV_per_atom": 0.56, "mean_states_per_eV_per_atom_in_ranges_from_the_fermi_level": {"−1.5 to 0 eV": 0.74, "−0.3 to 0 eV": 0.61, "0 to 0.3 eV": 0.56, "0 to 1.5 eV": 0.4}, "shares_at_the_fermi_level_percent": {"Rh 4d": 38, "Sn 5p": 37, "Ba 5d": 17, "Sn 5s": 4, "the rest": 5}, "states_at_the_fermi_level_per_eV_per_atom_of_its_element": {"Ba 5d": 0.46, "Rh 4d": 0.7, "Sn 5s": 0.041, "Sn 5p": 0.41}}, "structure": {"cell": {"a": 11.164, "b": 13.454, "c": 6.505}, "sites": [["Ba", "8j", 0.2337, 0.3606, 0], ["Rh", "4a", 0, 0, 0.25], ["Rh", "8j", 0.106, 0.634, 0], ["Sn", "4b", 0.5, 0, 0.25], ["Sn", "8g", 0, 0.2317, 0.25], ["Sn", "8j", 0.1569, 0.0928, 0]], "relaxed_in": "r²SCAN", "starting_structure": "a calculated one from the Alexandria database"}, "ground_state": {"method": "r²SCAN", "program": "our DFT code", "energy_above_hull_meV_per_atom": 36, "magnetic_order": "none"}, "notes_on_the_results": {"notes": ["Within 1.5 eV of the Fermi level the density of states, per eV and atom and averaged over about 0.1 eV, is highest (1.34) at the lower end of that range. Within 1.5 eV of the Fermi level it is lowest (0.26) at +0.95 eV."]}, "run_times": {"this_property": ["Our DFT code, r²SCAN single point with density of states, 2 runs (20 atoms, 7×7×7 k-mesh, 12×12×12 k-mesh for the density of states): 3.7 to 4.1 min each on 16 vCPUs (Intel Xeon).", "Of these, the runs added for the analysis of the shells (methods run: r²SCAN) used 66 vCPU-minutes.", "Of these, the runs added for the analysis of the Fermi level (methods run: r²SCAN) used 60 vCPU-minutes.", "A calculation may also rest on runs that weren't added for it."]}}